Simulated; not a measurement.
{"formula": "Rb2PbCeS4", "space_group": "P2/m", "property": "spin–orbit splittings at the band edges", "method": {"name": "r²SCAN with spin–orbit coupling", "program": "dft", "known_error": "In our tests on 11 semiconductors with no atom heavier than tellurium, r²SCAN's split-off energies were typically 5% under the measured ones (in Carrier and Wei, arXiv:cond-mat/0403409), while its gaps are usually too narrow, and its spin splittings have had only one test against measurement (Sakano et al., arXiv:1205.3005)."}, "notes": ["The bands, and so the gap, were made self-consistent with spin–orbit coupling, with no atom moved.", "The crystal has an inversion, which with time reversal keeps every level twofold, so no band's spins are split.", "Coordinates of k are in the reciprocal axes of the conventional cell.", "The remaining notes are on the crystal's structure and ground state.", "r²SCAN leaves the 4f electron of trivalent Ce at the Fermi level, which can make an insulator a metal. A partly filled 4f shell has several states in r²SCAN, and a calculation can end in one that is up to 0.1 eV per atom above the lowest.", "Without spin–orbit coupling, the gap in r²SCAN+rVV10 of a compound of Pb, Bi or Po can be far wider than the real one, as it is in PbTe and Bi₂Te₃.", "With spin–orbit coupling a gap in r²SCAN+rVV10 is usually too narrow, so it needn't be nearer the real one than the gap without."], "caution": "The crystal's structure or ground state is in some doubt; see the notes after the results.", "values": {"r²SCAN_gap_without_the_coupling_eV": 0.66, "r²SCAN_gap_with_the_coupling_eV": 0.5, "valence_top_at": "zone-boundary point k = (0.5, 0, 0)", "conduction_bottom_at": "zone-boundary point k = (0.5, 0.5, 0)", "valence_spin_splitting_meV": 0, "valence_spin_splitting_coefficient_α_eV_Å": 0, "conduction_spin_splitting_meV": 0, "conduction_spin_splitting_coefficient_α_eV_Å": 0}, "structure": {"cell": {"a": 7.334, "b": 4.205, "c": 7.897, "beta": 107.48}, "sites": [["Rb", "1a", 0, 0, 0], ["Rb", "1e", 0.5, 0.5, 0], ["Pb", "1f", 0, 0.5, 0.5], ["Ce", "1g", 0.5, 0, 0.5], ["S", "2m", 0.2592, 0, 0.6999], ["S", "2n", 0.2855, 0.5, 0.3042]], "relaxed_in": "r²SCAN+rVV10", "starting_structure": "a calculated one from the Alexandria database"}, "ground_state": {"method": "r²SCAN+rVV10", "program": "dft", "energy_above_hull_meV_per_atom": 1, "magnetic_order": "none"}, "notes_on_the_results": {"notes": ["Without the coupling, neither edge is a threefold level that lies clear of the other bands, so no split-off energy is given.", "The remaining notes are on the crystal's structure and ground state.", "Its Ce comes out tetravalent, with no moment, which is doubtful in a compound without N, O, F or Cl: in our tests Ce was trivalent in all 30 such compounds that had a gap and a measured structure, though most of their formulas ask for that. So the real crystal, if it exists, may have moments on Ce, and then a narrower gap or none, whatever the method's usual error."]}, "run_times": {"this_property": ["r²SCAN single point, 2 runs (8 atoms): 6 s (36 k-points) and 15 s (168 k-points) on 4 vCPUs.", "r²SCAN single point with band energies (8 atoms, 100 k-points, bands at 182 k-points): 9 s on 16 vCPUs (AMD EPYC).", "r²SCAN single point with band energies, 2 runs (8 atoms, 100 k-points): 12 s (bands at 11 k-points) and 14 s (bands at 53 k-points) on 4 vCPUs.", "r²SCAN+SOC single point with band energies (8 atoms, 72 k-points, with a search for the band edges over many further k-points): 10 s on 16 vCPUs (AMD EPYC).", "Together these used 8.2 vCPU-minutes."]}}